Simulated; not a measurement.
{"formula": "AcBiTiO6", "space_group": "P-31c", "property": "effective masses", "method": {"name": "r²SCAN without spin–orbit coupling or phonons, as the bare bands' conductivity masses, averaged over each edge's carriers at 300 K", "program": "The DFT code and BoltzTraP2 26.3.1"}, "notes": ["A carrier's mass is the harmonic mean over directions.", "The distance to the next band is the least at one k-point, among the states within 0.1 eV of the edge.", "Spin–orbit coupling on its heavy atoms can change the masses markedly.", "Coordinates of k are in the reciprocal axes of the conventional cell.", "The remaining notes are on the crystal's structure and ground state.", "The gap in r²SCAN is typically 20 to 30% too narrow, by our tests."], "caution": "Some of these results are doubtful; see the notes after them.", "structure": {"cell": {"a": 5.389, "c": 10.711}, "sites": [["Bi", "2c", "1/3", "2/3", 0.25], ["Ac", "2b", 0, 0, 0], ["Ti", "2d", "2/3", "1/3", 0.25], ["O", "12i", 0.0171, 0.3858, 0.6442]], "relaxed_in": "r²SCAN", "starting_structure": "a calculated one from the Alexandria database"}, "values": {"electron_mass_mₑ": 0.78, "electron_masses_by_direction_mₑ": {"in the ab plane": 0.56, "along c": 4.1}, "electron_density_of_states_mass_mₑ": 0.94, "effective_density_of_conduction_states_at_300_K_per_cm3": 2.3e+19, "conduction_bottom_at": "Γ", "distance_to_the_next_conduction_band_eV": 0.0, "hole_mass_mₑ": 6.0, "hole_masses_by_direction_mₑ": {"in the ab plane": 7.7, "along c": 4.2}, "hole_density_of_states_mass_mₑ": 13, "effective_density_of_valence_states_at_300_K_per_cm3": 1.2e+21, "valence_top_at": "near k = (0.66, −0.31, 0.49)", "distance_to_the_next_valence_band_eV": 0.0}, "ground_state": {"method": "r²SCAN", "program": "dft", "energy_above_hull_meV_per_atom": 39, "magnetic_order": "none"}, "notes_on_the_results": {"on_the_method": {"known_error": "We have no test on bands as narrow as its holes', whose masses depend strongly on the functional, and whose real carriers often hop as small polarons, while in our tests the electrons' masses of 12 semiconductors were 8% off HSE06's."}}, "run_times": {"this_property": ["r²SCAN single point with band energies, 2 runs (18 atoms, 48 k-points): 15 s (bands at 1 k-point) and 31 s (bands at 35 k-points) on 4 vCPUs (Intel Xeon).", "r²SCAN single point with band energies, 4 runs (18 atoms, 48 k-points): from 37 s (bands at 232 k-points) to 45 s (bands at 320 k-points) on 16 vCPUs (Intel Xeon), summing to 2.7 min.", "BoltzTraP2, band interpolation and Boltzmann transport (18 atoms, 10 bands, 435 irreducible k-points): 6 s on 4 vCPUs (AMD EPYC).", "Together these used 46 vCPU-minutes."]}}